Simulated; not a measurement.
{"formula": "Sr2NAt", "space_group": "R-3m", "property": "spin–orbit splittings at the band edges", "method": {"name": "r²SCAN with spin–orbit coupling", "program": "dft", "known_error": "In our tests on 11 semiconductors with no atom heavier than tellurium, r²SCAN's split-off energies were typically 5% under the measured ones (in Carrier and Wei, arXiv:cond-mat/0403409), while its gaps are usually too narrow, and its spin splittings have had only one test against measurement (Sakano et al., arXiv:1205.3005)."}, "notes": ["The bands, and so the gap, were made self-consistent with spin–orbit coupling, with no atom moved.", "The crystal has an inversion, which with time reversal keeps every level twofold, so no band's spins are split.", "The remaining notes are on the crystal's structure and ground state.", "Nearly all the compounds of At from which the hull is built are copies of like elements' compounds, so a missing competing phase is likelier than usual.", "Spin–orbit coupling, left out unless a result names it, is strong in At. In our r²SCAN tests it raised four astatides' formation energies by 0.2 eV per At atom, lowered KAtF₄'s by as much, and narrowed the astatides' gaps by up to 0.9 eV.", "The gap in r²SCAN+rVV10 is typically 20 to 30% too narrow, by our tests.", "With spin–orbit coupling a gap in r²SCAN+rVV10 is usually too narrow, so it needn't be nearer the real one than the gap without."], "values": {"r²SCAN_gap_without_the_coupling_eV": 2.06, "r²SCAN_gap_with_the_coupling_eV": 1.68, "valence_top_at": "Γ", "conduction_bottom_at": "Γ", "valence_spin_splitting_meV": 0, "valence_spin_splitting_coefficient_α_eV_Å": 0, "conduction_spin_splitting_meV": 0, "conduction_spin_splitting_coefficient_α_eV_Å": 0}, "structure": {"cell": {"a": 4.03, "c": 23.594}, "sites": [["Sr", "6c", 0, 0, 0.2781], ["N", "3a", 0, 0, 0], ["At", "3b", 0, 0, 0.5]], "relaxed_in": "r²SCAN+rVV10", "starting_structure": "a guess, made by putting other elements into another crystal's structure, with its cell estimated from like compounds, by learned potentials and a fit to DFT's volumes"}, "ground_state": {"method": "r²SCAN+rVV10", "program": "dft", "energy_above_hull_meV_per_atom": 0, "magnetic_order": "none"}, "notes_on_the_results": {"notes": ["Without the coupling, neither edge is a threefold level that lies clear of the other bands, so no split-off energy is given."]}, "run_times": {"this_property": ["r²SCAN single point, 2 runs (4 atoms): 3 s (100 k-points) and 6 s (392 k-points) on 4 vCPUs (AMD EPYC).", "r²SCAN single point with band energies, 2 runs (4 atoms, 100 k-points): 3 s (bands at 9 k-points) and 5 s (bands at 68 k-points) on 4 vCPUs (AMD EPYC).", "r²SCAN+SOC single point with band energies (4 atoms, 100 k-points, with a search for the band edges over many further k-points): 17 s on 16 vCPUs (AMD EPYC).", "Together these used 5.7 vCPU-minutes."]}}